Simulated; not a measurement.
{"formula": "BN", "space_group": "F-43m", "property": "a first look at the mean thermal expansion and, from orthorhombic up, each axis's", "method": {"name": "quasi-harmonic phonons in a learned potential, starting from the crystal as relaxed in r²SCAN", "program": "the learned potential PET-OMAD", "settings": {"potential": "PET-OMAD"}, "run_in": "PET-OMAD", "by_quantity": ["bulk modulus: PET-OMAD, Reuss's bound at 300 K, on a structure that the potential relaxed and DFT didn't", "Grüneisen parameter, linear thermal expansion: PET-OMAD, quasi-harmonic to first order, on a structure that the potential relaxed and DFT didn't, at 300 K", "heat capacity: PET-OMAD, quasi-harmonic to first order, at constant pressure, on a structure that the potential relaxed and DFT didn't, at 300 K", "mean linear thermal expansion: PET-OMAD, quasi-harmonic to first order, on a structure that the potential relaxed and DFT didn't"], "in_general": "The potential, not DFT, relaxes the crystal, whose phonons are calculated with it pulled and pushed. Grüneisen's relation gives the expansion, at the volume of 0 K. A potential's phonons can change erratically with strain. Which axis expands most is often wrong. The potential gives the forces and stresses. Our own scripts relax the crystal and take its compliance and force constants by finite differences, phonopy interpolates those, and the scripts sum over the modes.", "caveats": ["This first-order formula was chosen here over the full quasi-harmonic one because it matched measured expansions better, and this crystal may have been among those compared."]}, "values": {"mean_linear_thermal_expansion_at_300_K_by_a_learned_potential_in_10⁻⁶/K": 1.9, "mean_linear_thermal_expansion_from_300_to_1000_K_by_a_learned_potential_in_10⁻⁶/K": 4.4, "mean_Grüneisen_parameter_at_300_K_by_a_learned_potential": 0.81, "thermal_pressure_coefficient_at_300_K_by_a_learned_potential_in_MPa/K": 1.99, "Reuss_bulk_modulus_at_300_K_by_a_learned_potential_in_GPa": "350.9 (and 365.6 at 0 K without vibrations)", "heat_capacity_at_constant_pressure_at_300_K_by_a_learned_potential_in_J/(K·mol_of_atoms)": 8.8, "thermal_expansion_along_a_at_300_K_by_a_learned_potential_in_10⁻⁶/K": 1.9, "thermal_expansion_along_b_at_300_K_by_a_learned_potential_in_10⁻⁶/K": 1.9, "thermal_expansion_along_c_at_300_K_by_a_learned_potential_in_10⁻⁶/K": 1.9}, "structure": {"cell": {"a": 3.61}, "sites": [["B", "4a", 0, 0, 0], ["N", "4c", 0.25, 0.25, 0.25]], "relaxed_in": "r²SCAN", "starting_structure": "a measured one from the Crystallography Open Database"}, "notes_on_the_results": {"notes": ["Thermal expansion, quasi-harmonic to first order, in the learned potential PET-OMAD, which learned PBEsol. The potential itself relaxed the crystal, to 5.85 Å³ per atom, and every value here is for that structure, which DFT didn't relax. The phonons are on a dense mesh, with the crystal pulled and pushed a little. It leaves out electrons, spins, defects, melting and other changes of phase, and any anharmonicity beyond the modes' shift with strain.", "At 300 K the mean linear coefficient is 1.9 × 10⁻⁶/K. The mean coefficient is 0.1 at 100 K, 0.7 at 200 K, 3.0 at 400 K, 3.9 at 500 K, 4.9 at 700 K, 5.6 at 1000 K and 5.9 at 1300 K, and averages 4.4 from 300 to 1000 K. The modes and the stiffness are kept as at 0 K, so a real crystal's coefficient usually rises further when hot.", "At 300 K the coefficient is the mean Grüneisen parameter, 0.81, times the heat capacity, 2.46 J/(K cm³), over three times the bulk modulus, 351.5 GPa by Reuss's bound, all at the volume that zero-point motion gives at 0 K. The first two multiply to the thermal pressure coefficient, by which the pressure rises at fixed volume: 1.99 MPa/K.", "The lowest third of the modes, at 532 cm⁻¹ on average and with 56% of their kinetic energy on N, have a Grüneisen parameter of 0.53, and add 0.7 × 10⁻⁶/K to the mean coefficient. For the middle third (869 cm⁻¹, 55% on N) those are 1.17 and 0.7, and for the highest (1040 cm⁻¹, 60% on B) 1.18 and 0.5.", "Zero-point motion changes the static crystal's volume by +1.19%, and warming to 300 K by a further +0.05%. That takes the bulk modulus from the static crystal's 365.6 GPa to 350.9. The heat capacity at 300 K is 8.8 J/(K·mol of atoms) at constant volume, and 8.8 at constant pressure."]}, "run_times": {"this_calculation": ["The learned potential PET-OMAD, relaxation (2 atoms): 8 s on 4 vCPUs (AMD EPYC).", "The learned potential PET-OMAD, relaxation, and quasi-harmonic phonons in supercells (2-atom unit cell): 21 s on 4 vCPUs (AMD EPYC).", "Together these used 1.9 vCPU-minutes."]}}